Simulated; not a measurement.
{"series": "on α-cristobalite SiO₂(101) with 4.9 single silanols per nm²: first ZnMe₂ binds at O–H and loses Me as CH₄; then H₂O replaces the grafted group's Me with OH, releasing CH₄; and in this step ZrL₄ binds at the grafted group's O–H and loses L as HL", "what_changes": "the ligand L", "about": "These values are gathered from the members' own records, and the series may have further members that aren't given here. A pair of members is compared in the methods that have both. The methods disagree on it if two put it in opposite orders, each by more than any stated margin, and it's otherwise too close to tell if one is within that margin. Signs are counted likewise. A percentage is null where the mean size is within the margin. Agreement between methods doesn't show that they're right.", "quantities": [{"quantity": "the barrier from the lowest earlier minimum on the surface to the saddle, in eV", "methods_and_checks": ["Plane-wave PAW DFT on slabs in VASP 6.6.1, with no zero-point terms. A learned potential proposed the structures, r²SCAN+rVV10 converged them, and any other method is a single point on those. This sort of step missed our check against measurements. Against 4 measured apparent activation energies, of silanes with silica's OH and of water with Al–CH₃, with zero-point terms added, r²SCAN+rVV10 was off by 0.27 eV on average (31% of their mean size), and too low in 2. On the same structures the error was 0.26 eV (30%) in HSE06-D3(BJ), 0.28 eV (33%) in rev-vdW-DF2, 0.48 eV (56%) in RPBE. Of 5 differences over 0.3 eV between those cases, r²SCAN+rVV10 had the right sign in 3, and was off by 0.45 eV (55%) on average. One reference was measured in supercritical CO₂, and one is our slope through two measured rates. No barrier of a metal precursor, or on a nitride, was checked. As a rough test of energies, one molecule's ligand exchanges in r²SCAN+rVV10 released this share of a whole cycle's measured heat, which includes the film's condensation: 72% for Al₂O₃. These checks, and any counts of repeated searches, are from calculations in our DFT code, another code. On our DFT code's structures for 81 cases, VASP's barriers and energies differed from that code's by a mean 0.016 eV in r²SCAN+rVV10 (1.4% of their mean size), by 0.009 eV or less in HSE06-D3(BJ) and RPBE (under 1%), and by 0.031 eV in rev-vdW-DF2 (3%). In the 38 quickest of 64 cases that were repeated whole, r²SCAN+rVV10's values differed by a median 0.013 eV (1%). But three of those searches ended with another path or site, and had values up to fourfold, or 1.5 eV, apart. RPBE has no dispersion term, so can put a state that dispersion binds, as it does a large adsorbed molecule, far too high. The methods' agreement is therefore also counted without it. A value “on a cluster” is a hybrid's on the slab, corrected to the named method on a cluster that is cut from it, and so isn't independent of that hybrid's."], "members": [{"member": "Cl", "note": "Its own record lists a doubt. Its largest rise ends at a product far above its lowest. It counts from a metastable hydroxide, unlike some other steps on grafted hydroxides, so a difference from those can be that of their forms. In the lowest product the silanols' H atoms are numbered otherwise than in the surface before the step, though only one has moved. In such a lowest product the bridging O usually keeps an H, and the graft can gain a further bond to the surface, which the value includes.", "r²SCAN+rVV10": 1.23, "HSE06-D3(BJ)": 1.19, "rev-vdW-DF2": 1.05, "RPBE": 0.81, "ωB97M-V on a cluster": 1.41}, {"member": "NMe₂", "note": "Its own record lists a doubt. Its largest rise ends at a product far above its lowest. It counts from a metastable hydroxide, unlike some other steps on grafted hydroxides, so a difference from those can be that of their forms. In such a lowest product the bridging O usually keeps an H, and the graft can gain a further bond to the surface, which the value includes.", "r²SCAN+rVV10": 0.31, "HSE06-D3(BJ)": 0.27, "rev-vdW-DF2": 0.23, "RPBE": 0.0, "ωB97M-V on a cluster": 0.42}], "agreement": {"margin": 0.03, "all methods but RPBE and ωB97M-V on a cluster": {"on_each_member's_sign": {"agree": 2, "disagree": 0}, "on_each_pair's_order": {"agree": 1, "disagree": 0}}, "all methods": {"on_each_member's_sign": {"agree": 1, "disagree": 0, "too_close_to_tell": 1}, "on_each_pair's_order": {"agree": 1, "disagree": 0}}, "HSE06-D3(BJ) against r²SCAN+rVV10": {"on_each_member's_sign": {"agree": 2, "disagree": 0}, "on_each_pair's_order": {"agree": 1, "disagree": 0}, "mean_difference": -0.04, "mean_absolute_difference_as_percent_of_the_mean_size": 5.2, "mean_absolute_difference_in_changes_between_members_as_percent_of_their_mean_size": 0.0}, "rev-vdW-DF2 against r²SCAN+rVV10": {"on_each_member's_sign": {"agree": 2, "disagree": 0}, "on_each_pair's_order": {"agree": 1, "disagree": 0}, "mean_difference": -0.13, "mean_absolute_difference_as_percent_of_the_mean_size": 16.9, "mean_absolute_difference_in_changes_between_members_as_percent_of_their_mean_size": 10.9}, "RPBE against r²SCAN+rVV10": {"on_each_member's_sign": {"agree": 1, "disagree": 0, "too_close_to_tell": 1}, "on_each_pair's_order": {"agree": 1, "disagree": 0}, "mean_difference": -0.365, "mean_absolute_difference_as_percent_of_the_mean_size": 47.4, "mean_absolute_difference_in_changes_between_members_as_percent_of_their_mean_size": 12.0}, "ωB97M-V on a cluster against r²SCAN+rVV10": {"on_each_member's_sign": {"agree": 2, "disagree": 0}, "on_each_pair's_order": {"agree": 1, "disagree": 0}, "mean_difference": 0.145, "mean_absolute_difference_as_percent_of_the_mean_size": 18.8, "mean_absolute_difference_in_changes_between_members_as_percent_of_their_mean_size": 7.6}}}, {"quantity": "the largest rise on the whole way from the reactants to the products, any desorption included, in eV", "methods_and_checks": ["Plane-wave PAW DFT on slabs in VASP 6.6.1, with no zero-point terms. A learned potential proposed the structures, r²SCAN+rVV10 converged them, and any other method is a single point on those. This sort of step missed our check against measurements. Against 4 measured apparent activation energies, of silanes with silica's OH and of water with Al–CH₃, with zero-point terms added, r²SCAN+rVV10 was off by 0.27 eV on average (31% of their mean size), and too low in 2. On the same structures the error was 0.26 eV (30%) in HSE06-D3(BJ), 0.28 eV (33%) in rev-vdW-DF2, 0.48 eV (56%) in RPBE. Of 5 differences over 0.3 eV between those cases, r²SCAN+rVV10 had the right sign in 3, and was off by 0.45 eV (55%) on average. One reference was measured in supercritical CO₂, and one is our slope through two measured rates. No barrier of a metal precursor, or on a nitride, was checked. As a rough test of energies, one molecule's ligand exchanges in r²SCAN+rVV10 released this share of a whole cycle's measured heat, which includes the film's condensation: 72% for Al₂O₃. These checks, and any counts of repeated searches, are from calculations in our DFT code, another code. On our DFT code's structures for 81 cases, VASP's barriers and energies differed from that code's by a mean 0.016 eV in r²SCAN+rVV10 (1.4% of their mean size), by 0.009 eV or less in HSE06-D3(BJ) and RPBE (under 1%), and by 0.031 eV in rev-vdW-DF2 (3%). In the 38 quickest of 64 cases that were repeated whole, r²SCAN+rVV10's values differed by a median 0.013 eV (1%). But three of those searches ended with another path or site, and had values up to fourfold, or 1.5 eV, apart. RPBE has no dispersion term, so can put a state that dispersion binds, as it does a large adsorbed molecule, far too high. The methods' agreement is therefore also counted without it. A value “on a cluster” is a hybrid's on the slab, corrected to the named method on a cluster that is cut from it, and so isn't independent of that hybrid's."], "members": [{"member": "Cl", "note": "Its own record lists a doubt. Its largest rise ends at a product far above its lowest. It counts from a metastable hydroxide, unlike some other steps on grafted hydroxides, so a difference from those can be that of their forms. In the lowest product the silanols' H atoms are numbered otherwise than in the surface before the step, though only one has moved. In such a lowest product the bridging O usually keeps an H, and the graft can gain a further bond to the surface, which the value includes.", "r²SCAN+rVV10": 1.47, "HSE06-D3(BJ)": 1.35, "rev-vdW-DF2": 1.22, "RPBE": 0.81, "ωB97M-V on a cluster": 1.5}, {"member": "NMe₂", "note": "Its own record lists a doubt. Its largest rise ends at a product far above its lowest. It counts from a metastable hydroxide, unlike some other steps on grafted hydroxides, so a difference from those can be that of their forms. In such a lowest product the bridging O usually keeps an H, and the graft can gain a further bond to the surface, which the value includes.", "r²SCAN+rVV10": 1.32, "HSE06-D3(BJ)": 1.24, "rev-vdW-DF2": 1.21, "RPBE": 0.26, "ωB97M-V on a cluster": 1.36}], "agreement": {"margin": 0.03, "all methods but RPBE and ωB97M-V on a cluster": {"on_each_member's_sign": {"agree": 2, "disagree": 0}, "on_each_pair's_order": {"agree": 0, "disagree": 0, "too_close_to_tell": 1}}, "all methods": {"on_each_member's_sign": {"agree": 2, "disagree": 0}, "on_each_pair's_order": {"agree": 0, "disagree": 0, "too_close_to_tell": 1}}, "HSE06-D3(BJ) against r²SCAN+rVV10": {"on_each_member's_sign": {"agree": 2, "disagree": 0}, "on_each_pair's_order": {"agree": 1, "disagree": 0}, "mean_difference": -0.1, "mean_absolute_difference_as_percent_of_the_mean_size": 7.2, "mean_absolute_difference_in_changes_between_members_as_percent_of_their_mean_size": 26.7}, "rev-vdW-DF2 against r²SCAN+rVV10": {"on_each_member's_sign": {"agree": 2, "disagree": 0}, "on_each_pair's_order": {"agree": 0, "disagree": 0, "too_close_to_tell": 1}, "mean_difference": -0.18, "mean_absolute_difference_as_percent_of_the_mean_size": 12.9, "mean_absolute_difference_in_changes_between_members_as_percent_of_their_mean_size": 93.3}, "RPBE against r²SCAN+rVV10": {"on_each_member's_sign": {"agree": 2, "disagree": 0}, "on_each_pair's_order": {"agree": 1, "disagree": 0}, "mean_difference": -0.86, "mean_absolute_difference_as_percent_of_the_mean_size": 61.6, "mean_absolute_difference_in_changes_between_members_as_percent_of_their_mean_size": 266.7}, "ωB97M-V on a cluster against r²SCAN+rVV10": {"on_each_member's_sign": {"agree": 2, "disagree": 0}, "on_each_pair's_order": {"agree": 1, "disagree": 0}, "mean_difference": 0.035, "mean_absolute_difference_as_percent_of_the_mean_size": 2.5, "mean_absolute_difference_in_changes_between_members_as_percent_of_their_mean_size": 6.7}}}, {"quantity": "the saddle's energy from the gas, in eV", "methods_and_checks": ["Plane-wave PAW DFT on slabs in VASP 6.6.1, with no zero-point terms. A learned potential proposed the structures, r²SCAN+rVV10 converged them, and any other method is a single point on those. This sort of step missed our check against measurements. Against 4 measured apparent activation energies, of silanes with silica's OH and of water with Al–CH₃, with zero-point terms added, r²SCAN+rVV10 was off by 0.27 eV on average (31% of their mean size), and too low in 2. On the same structures the error was 0.26 eV (30%) in HSE06-D3(BJ), 0.28 eV (33%) in rev-vdW-DF2, 0.48 eV (56%) in RPBE. Of 5 differences over 0.3 eV between those cases, r²SCAN+rVV10 had the right sign in 3, and was off by 0.45 eV (55%) on average. One reference was measured in supercritical CO₂, and one is our slope through two measured rates. No barrier of a metal precursor, or on a nitride, was checked. As a rough test of energies, one molecule's ligand exchanges in r²SCAN+rVV10 released this share of a whole cycle's measured heat, which includes the film's condensation: 72% for Al₂O₃. These checks, and any counts of repeated searches, are from calculations in our DFT code, another code. On our DFT code's structures for 81 cases, VASP's barriers and energies differed from that code's by a mean 0.016 eV in r²SCAN+rVV10 (1.4% of their mean size), by 0.009 eV or less in HSE06-D3(BJ) and RPBE (under 1%), and by 0.031 eV in rev-vdW-DF2 (3%). In the 38 quickest of 64 cases that were repeated whole, r²SCAN+rVV10's values differed by a median 0.013 eV (1%). But three of those searches ended with another path or site, and had values up to fourfold, or 1.5 eV, apart. RPBE has no dispersion term, so can put a state that dispersion binds, as it does a large adsorbed molecule, far too high. The methods' agreement is therefore also counted without it. A value “on a cluster” is a hybrid's on the slab, corrected to the named method on a cluster that is cut from it, and so isn't independent of that hybrid's."], "members": [{"member": "Cl", "note": "Its own record lists a doubt. Its largest rise ends at a product far above its lowest. It counts from a metastable hydroxide, unlike some other steps on grafted hydroxides, so a difference from those can be that of their forms. In the lowest product the silanols' H atoms are numbered otherwise than in the surface before the step, though only one has moved. In such a lowest product the bridging O usually keeps an H, and the graft can gain a further bond to the surface, which the value includes.", "r²SCAN+rVV10": -0.67, "HSE06-D3(BJ)": -0.72, "rev-vdW-DF2": -0.48, "RPBE": 0.32, "ωB97M-V on a cluster": -0.73}, {"member": "NMe₂", "note": "Its own record lists a doubt. Its largest rise ends at a product far above its lowest. It counts from a metastable hydroxide, unlike some other steps on grafted hydroxides, so a difference from those can be that of their forms. In such a lowest product the bridging O usually keeps an H, and the graft can gain a further bond to the surface, which the value includes.", "r²SCAN+rVV10": -1.68, "HSE06-D3(BJ)": -1.62, "rev-vdW-DF2": -1.46, "RPBE": 0.0, "ωB97M-V on a cluster": -1.67}], "agreement": {"margin": 0.03, "all methods but RPBE and ωB97M-V on a cluster": {"on_each_member's_sign": {"agree": 2, "disagree": 0}, "on_each_pair's_order": {"agree": 1, "disagree": 0}}, "all methods": {"on_each_member's_sign": {"agree": 0, "disagree": 1, "too_close_to_tell": 1}, "on_each_pair's_order": {"agree": 1, "disagree": 0}}, "HSE06-D3(BJ) against r²SCAN+rVV10": {"on_each_member's_sign": {"agree": 2, "disagree": 0}, "on_each_pair's_order": {"agree": 1, "disagree": 0}, "mean_difference": 0.005, "mean_absolute_difference_as_percent_of_the_mean_size": 4.7, "mean_absolute_difference_in_changes_between_members_as_percent_of_their_mean_size": 10.9}, "rev-vdW-DF2 against r²SCAN+rVV10": {"on_each_member's_sign": {"agree": 2, "disagree": 0}, "on_each_pair's_order": {"agree": 1, "disagree": 0}, "mean_difference": 0.205, "mean_absolute_difference_as_percent_of_the_mean_size": 17.4, "mean_absolute_difference_in_changes_between_members_as_percent_of_their_mean_size": 3.0}, "RPBE against r²SCAN+rVV10": {"on_each_member's_sign": {"agree": 0, "disagree": 1, "too_close_to_tell": 1}, "on_each_pair's_order": {"agree": 1, "disagree": 0}, "mean_difference": 1.33, "mean_absolute_difference_as_percent_of_the_mean_size": 113.6, "mean_absolute_difference_in_changes_between_members_as_percent_of_their_mean_size": 68.3}, "ωB97M-V on a cluster against r²SCAN+rVV10": {"on_each_member's_sign": {"agree": 2, "disagree": 0}, "on_each_pair's_order": {"agree": 1, "disagree": 0}, "mean_difference": -0.025, "mean_absolute_difference_as_percent_of_the_mean_size": 3.0, "mean_absolute_difference_in_changes_between_members_as_percent_of_their_mean_size": 6.9}}}, {"quantity": "the adsorption energy, in eV", "methods_and_checks": ["Plane-wave PAW DFT on slabs in VASP 6.6.1, with no zero-point terms. A learned potential proposed the structures, r²SCAN+rVV10 converged them, and any other method is a single point on those. This sort of step missed our check against measurements. Against 4 measured apparent activation energies, of silanes with silica's OH and of water with Al–CH₃, with zero-point terms added, r²SCAN+rVV10 was off by 0.27 eV on average (31% of their mean size), and too low in 2. On the same structures the error was 0.26 eV (30%) in HSE06-D3(BJ), 0.28 eV (33%) in rev-vdW-DF2, 0.48 eV (56%) in RPBE. Of 5 differences over 0.3 eV between those cases, r²SCAN+rVV10 had the right sign in 3, and was off by 0.45 eV (55%) on average. One reference was measured in supercritical CO₂, and one is our slope through two measured rates. No barrier of a metal precursor, or on a nitride, was checked. As a rough test of energies, one molecule's ligand exchanges in r²SCAN+rVV10 released this share of a whole cycle's measured heat, which includes the film's condensation: 72% for Al₂O₃. These checks, and any counts of repeated searches, are from calculations in our DFT code, another code. On our DFT code's structures for 81 cases, VASP's barriers and energies differed from that code's by a mean 0.016 eV in r²SCAN+rVV10 (1.4% of their mean size), by 0.009 eV or less in HSE06-D3(BJ) and RPBE (under 1%), and by 0.031 eV in rev-vdW-DF2 (3%). In the 38 quickest of 64 cases that were repeated whole, r²SCAN+rVV10's values differed by a median 0.013 eV (1%). But three of those searches ended with another path or site, and had values up to fourfold, or 1.5 eV, apart. RPBE has no dispersion term, so can put a state that dispersion binds, as it does a large adsorbed molecule, far too high. The methods' agreement is therefore also counted without it. A value “on a cluster” is a hybrid's on the slab, corrected to the named method on a cluster that is cut from it, and so isn't independent of that hybrid's."], "members": [{"member": "Cl", "note": "Its own record lists a doubt. Its largest rise ends at a product far above its lowest. It counts from a metastable hydroxide, unlike some other steps on grafted hydroxides, so a difference from those can be that of their forms. In the lowest product the silanols' H atoms are numbered otherwise than in the surface before the step, though only one has moved. In such a lowest product the bridging O usually keeps an H, and the graft can gain a further bond to the surface, which the value includes.", "r²SCAN+rVV10": -1.89, "HSE06-D3(BJ)": -1.91, "rev-vdW-DF2": -1.53, "RPBE": -0.49, "ωB97M-V on a cluster": -2.14}, {"member": "NMe₂", "note": "Its own record lists a doubt. Its largest rise ends at a product far above its lowest. It counts from a metastable hydroxide, unlike some other steps on grafted hydroxides, so a difference from those can be that of their forms. In such a lowest product the bridging O usually keeps an H, and the graft can gain a further bond to the surface, which the value includes.", "r²SCAN+rVV10": -1.99, "HSE06-D3(BJ)": -1.89, "rev-vdW-DF2": -1.69, "RPBE": 0.0, "ωB97M-V on a cluster": -2.09}], "agreement": {"margin": 0.03, "all methods but RPBE and ωB97M-V on a cluster": {"on_each_member's_sign": {"agree": 2, "disagree": 0}, "on_each_pair's_order": {"agree": 0, "disagree": 0, "too_close_to_tell": 1}}, "all methods": {"on_each_member's_sign": {"agree": 1, "disagree": 0, "too_close_to_tell": 1}, "on_each_pair's_order": {"agree": 0, "disagree": 1}}, "HSE06-D3(BJ) against r²SCAN+rVV10": {"on_each_member's_sign": {"agree": 2, "disagree": 0}, "on_each_pair's_order": {"agree": 0, "disagree": 0, "too_close_to_tell": 1}, "mean_difference": 0.04, "mean_absolute_difference_as_percent_of_the_mean_size": 3.1, "mean_absolute_difference_in_changes_between_members_as_percent_of_their_mean_size": 120.0}, "rev-vdW-DF2 against r²SCAN+rVV10": {"on_each_member's_sign": {"agree": 2, "disagree": 0}, "on_each_pair's_order": {"agree": 1, "disagree": 0}, "mean_difference": 0.33, "mean_absolute_difference_as_percent_of_the_mean_size": 17.0, "mean_absolute_difference_in_changes_between_members_as_percent_of_their_mean_size": 60.0}, "RPBE against r²SCAN+rVV10": {"on_each_member's_sign": {"agree": 1, "disagree": 0, "too_close_to_tell": 1}, "on_each_pair's_order": {"agree": 0, "disagree": 1}, "mean_difference": 1.69, "mean_absolute_difference_as_percent_of_the_mean_size": 87.4, "mean_absolute_difference_in_changes_between_members_as_percent_of_their_mean_size": 590.0}, "ωB97M-V on a cluster against r²SCAN+rVV10": {"on_each_member's_sign": {"agree": 2, "disagree": 0}, "on_each_pair's_order": {"agree": 0, "disagree": 1}, "mean_difference": -0.175, "mean_absolute_difference_as_percent_of_the_mean_size": 9.0, "mean_absolute_difference_in_changes_between_members_as_percent_of_their_mean_size": 150.0}}}, {"quantity": "the reaction energy, in eV", "methods_and_checks": ["Plane-wave PAW DFT on slabs in VASP 6.6.1, with no zero-point terms. A learned potential proposed the structures, r²SCAN+rVV10 converged them, and any other method is a single point on those. This sort of step missed our check against measurements. Against 4 measured apparent activation energies, of silanes with silica's OH and of water with Al–CH₃, with zero-point terms added, r²SCAN+rVV10 was off by 0.27 eV on average (31% of their mean size), and too low in 2. On the same structures the error was 0.26 eV (30%) in HSE06-D3(BJ), 0.28 eV (33%) in rev-vdW-DF2, 0.48 eV (56%) in RPBE. Of 5 differences over 0.3 eV between those cases, r²SCAN+rVV10 had the right sign in 3, and was off by 0.45 eV (55%) on average. One reference was measured in supercritical CO₂, and one is our slope through two measured rates. No barrier of a metal precursor, or on a nitride, was checked. As a rough test of energies, one molecule's ligand exchanges in r²SCAN+rVV10 released this share of a whole cycle's measured heat, which includes the film's condensation: 72% for Al₂O₃. These checks, and any counts of repeated searches, are from calculations in our DFT code, another code. On our DFT code's structures for 81 cases, VASP's barriers and energies differed from that code's by a mean 0.016 eV in r²SCAN+rVV10 (1.4% of their mean size), by 0.009 eV or less in HSE06-D3(BJ) and RPBE (under 1%), and by 0.031 eV in rev-vdW-DF2 (3%). In the 38 quickest of 64 cases that were repeated whole, r²SCAN+rVV10's values differed by a median 0.013 eV (1%). But three of those searches ended with another path or site, and had values up to fourfold, or 1.5 eV, apart. RPBE has no dispersion term, so can put a state that dispersion binds, as it does a large adsorbed molecule, far too high. The methods' agreement is therefore also counted without it. A value “on a cluster” is a hybrid's on the slab, corrected to the named method on a cluster that is cut from it, and so isn't independent of that hybrid's."], "members": [{"member": "Cl", "note": "Its own record lists a doubt. Its largest rise ends at a product far above its lowest. It counts from a metastable hydroxide, unlike some other steps on grafted hydroxides, so a difference from those can be that of their forms. In the lowest product the silanols' H atoms are numbered otherwise than in the surface before the step, though only one has moved. In such a lowest product the bridging O usually keeps an H, and the graft can gain a further bond to the surface, which the value includes.", "r²SCAN+rVV10": -1.05, "HSE06-D3(BJ)": -1.13, "rev-vdW-DF2": -0.84, "RPBE": -0.23}, {"member": "NMe₂", "note": "Its own record lists a doubt. In RPBE another of its products lies lower. Its largest rise ends at a product far above its lowest. It counts from a metastable hydroxide, unlike some other steps on grafted hydroxides, so a difference from those can be that of their forms. In such a lowest product the bridging O usually keeps an H, and the graft can gain a further bond to the surface, which the value includes.", "r²SCAN+rVV10": -2.4, "HSE06-D3(BJ)": -2.27, "rev-vdW-DF2": -2.08, "RPBE": -0.62}], "agreement": {"margin": 0.03, "all methods but RPBE": {"on_each_member's_sign": {"agree": 2, "disagree": 0}, "on_each_pair's_order": {"agree": 1, "disagree": 0}}, "all methods": {"on_each_member's_sign": {"agree": 2, "disagree": 0}, "on_each_pair's_order": {"agree": 1, "disagree": 0}}, "HSE06-D3(BJ) against r²SCAN+rVV10": {"on_each_member's_sign": {"agree": 2, "disagree": 0}, "on_each_pair's_order": {"agree": 1, "disagree": 0}, "mean_difference": 0.025, "mean_absolute_difference_as_percent_of_the_mean_size": 6.1, "mean_absolute_difference_in_changes_between_members_as_percent_of_their_mean_size": 15.6}, "rev-vdW-DF2 against r²SCAN+rVV10": {"on_each_member's_sign": {"agree": 2, "disagree": 0}, "on_each_pair's_order": {"agree": 1, "disagree": 0}, "mean_difference": 0.265, "mean_absolute_difference_as_percent_of_the_mean_size": 15.4, "mean_absolute_difference_in_changes_between_members_as_percent_of_their_mean_size": 8.1}, "RPBE against r²SCAN+rVV10": {"on_each_member's_sign": {"agree": 2, "disagree": 0}, "on_each_pair's_order": {"agree": 1, "disagree": 0}, "mean_difference": 1.3, "mean_absolute_difference_as_percent_of_the_mean_size": 75.4, "mean_absolute_difference_in_changes_between_members_as_percent_of_their_mean_size": 71.1}}}]}